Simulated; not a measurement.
{"formula": "NaDySe2", "space_group": "R-3m", "property": "lattice thermal conductivity", "of": {"temperature_K": 300}, "method": {"name": "the phonons' Boltzmann equation with three-phonon, four-phonon and isotope scattering, and wave-like tunnelling between branches, on forces from r²SCAN+rVV10", "program": "Our DFT code, phono3py 4.13 and FourPhonon 1.3, with our own scripts for the force constants", "known_error": "In our test of r²SCAN near 300 K on 44 crystals that are bonded in three dimensions, it lay typically 13% above single crystals' measured values and 50% above polycrystals', and one in ten was off by a factor of 2."}, "notes": ["The crystal is taken as perfectly ordered, and any mixing of its elements on one kind of site, as in a solid solution, would usually lower the conductivity, and greatly if their masses differ widely.", "The conductivity is a mean over directions, for the perfect lattice as it is at 0 K, whether or not that survives to this temperature.", "The force constants were fitted to the forces in 108 randomly displaced supercells, with Born charges found by perturbation theory in our DFT code with r²SCAN.", "The strongest bonds set the cubic forces' share, which says little of a loosely held atom.", "The carriers' medians are weighted by the heat that each mode carries, and that of the free path needn't be the product of the other two. These medians follow whichever modes still carry the heat, so more scattering can raise them.", "The carriers' speed along a direction is only its part that way, and the figures that name no direction are of the mean.", "Branches are counted from the lowest at each wavevector.", "The phonons' mesh has 3,249 wavevectors, and a listed mode's share of the heat is that of all its equivalent wavevectors together. The modes nearest Γ also stand for the longer waves that the mesh misses, so their shares, and those of the lowest frequencies, depend on the mesh.", "Tunnelling between branches is in the conductivity, and is left out of the shares of the heat and of the medians.", "The 4f levels of Dy, which scatter phonons and hold heat in a real crystal, are left out.", "Wavevectors q are in the reciprocal axes of the conventional cell.", "Our tests of these vibrations against measurement had no crystal with a partly filled 4f shell in the core.", "The remaining notes are on the crystal's structure and ground state.", "Dy is calculated as trivalent, with its 4f electrons held in the core, so their moment and levels are left out. Its PAW file is pslibrary's, regenerated with an added f projector that was set by agreement with VASP.", "The gap in r²SCAN+rVV10 is usually too narrow, but the 4f levels that are left out, above all Pr's and Tb's, can really lie inside a wide gap, and make the real one narrower still."], "structure": {"cell": {"a": 4.103, "c": 20.584}, "sites": [["Na", "3a", 0, 0, 0], ["Dy", "3b", 0, 0, 0.5], ["Se", "6c", 0, 0, 0.2442]], "relaxed_in": "r²SCAN+rVV10", "starting_structure": "a calculated one from the Materials Project"}, "values": {"conductivity_W_per_m_K": 3.8, "conductivity_by_axis_W_per_m_K": {"a": 4.8, "b": 4.8, "c": 1.7}, "isotopically_pure_conductivity_W_per_m_K": 3.8, "conductivity_in_100_nm_grains_W_per_m_K": 3.0, "conductivity_by_axis_within_one_100_nm_grain_W_per_m_K": {"a": 3.9, "b": 3.9, "c": 1.2}, "frequency_below_which_heat_is_carried_in_100_nm_grains_cm-1": {"50%": 71, "90%": 145}, "percent_of_heat_by_the_lowest_three_branches_in_100_nm_grains": 81, "lattice_thermal_diffusivity_mm2_per_s": 2.3, "isochoric_heat_capacity_MJ_per_m3_K": 1.6, "heat_carriers": {"median_free_path_nm": 19, "median_speed_km_per_s": 1.7, "median_lifetime_ps": 12, "percent_of_heat_capacity_that_carries_half_the_heat": 4.7}, "heat_carriers_along_the_best_direction": {"median_speed_km_per_s": 1.4, "median_lifetime_ps": 12, "percent_of_heat_capacity_that_carries_half_the_heat": 3.0}, "heat_carriers_along_the_worst_direction": {"median_speed_km_per_s": 1.1, "median_lifetime_ps": 12, "percent_of_heat_capacity_that_carries_half_the_heat": 1.0}, "frequency_below_which_heat_is_carried_cm-1": {"50%": 67, "90%": 140}, "percent_of_heat_by_frequency_cm-1": {"0 to 20": 7, "20 to 40": 16, "40 to 60": 19, "60 to 80": 24, "80 to 100": 17, "100 to 120": 2, "120 to 140": 4, "140 to 160": 6, "over 160": 4}, "percent_of_heat_by_branch": {"1": 17, "2": 32, "3": 36, "4": 2, "5": 2, "6": 2, "7 to 12": 10}, "modes_that_carry_the_most_heat": [{"branch": 3, "at": "q = (1/19, 0, 0)", "equivalent_wavevectors": 6, "frequency_cm-1": 21, "speed_km_per_s": 4.2, "lifetime_ps": 42, "percent_of_heat": 2.6}, {"branch": 2, "at": "q = (1/19, 0, 1/3)", "equivalent_wavevectors": 6, "frequency_cm-1": 16, "speed_km_per_s": 2.1, "lifetime_ps": 130, "percent_of_heat": 2.1}, {"branch": 1, "at": "q = (0, 1/19, 1/3)", "equivalent_wavevectors": 6, "frequency_cm-1": 16, "speed_km_per_s": 2.2, "lifetime_ps": 66, "percent_of_heat": 1.1}, {"branch": 2, "at": "q = (1/19, 0, 0)", "equivalent_wavevectors": 6, "frequency_cm-1": 13, "speed_km_per_s": 2.5, "lifetime_ps": 46, "percent_of_heat": 1.0}, {"branch": 1, "at": "q = (1/19, 0, 1/3)", "equivalent_wavevectors": 6, "frequency_cm-1": 15, "speed_km_per_s": 2.0, "lifetime_ps": 74, "percent_of_heat": 1.0}, {"branch": 3, "at": "q = (0, 0, 1/3)", "equivalent_wavevectors": 2, "frequency_cm-1": 18, "speed_km_per_s": 3.3, "lifetime_ps": 66, "percent_of_heat": 1.0}, {"branch": 2, "at": "q = (2/19, 0, 1/3)", "equivalent_wavevectors": 6, "frequency_cm-1": 25, "speed_km_per_s": 2.1, "lifetime_ps": 78, "percent_of_heat": 0.9}, {"branch": 3, "at": "q = (1/19, 1/19, 0)", "equivalent_wavevectors": 6, "frequency_cm-1": 36, "speed_km_per_s": 4.0, "lifetime_ps": 19, "percent_of_heat": 0.9}], "heat_capacity_weighted_anharmonic_linewidth_percent_of_frequency": 1.6, "cubic_forces_at_classical_thermal_displacements_percent_of_harmonic": 21, "four_phonon_percent_of_heat_carrying_phonons_scattering": 12, "tunnelling_percent_of_conductivity": 3}, "ground_state": {"method": "r²SCAN+rVV10", "program": "our DFT code", "energy_above_hull_meV_per_atom": 0, "magnetic_order_without_4f_moments": "none"}, "notes_on_the_results": {"notes": ["The conductivity would be 19% higher without four-phonon scattering, and 1% higher in the relaxation-time approximation.", "Our own correction for the longest sound waves, which phono3py's mesh samples poorly, gives 4% of the conductivity.", "The grains' walls are taken to scatter every phonon. The conductivity in grains includes 0.11 W/(m K) of tunnelling, which was calculated again with the walls' scattering added to the modes' widths. The values by axis within one grain include tunnelling.", "By the fitted force constants, the lowest optical mode at Γ is 112 cm⁻¹, moving the atoms mostly perpendicular to c, with 45% of its kinetic energy on Dy, 35% on Na and 20% on Se; and the lowest mode of the waves that double the cell, at q = (0, 0, 3/2), is 36 cm⁻¹, moving the atoms mostly perpendicular to c, with 60% of its kinetic energy on Dy and 40% on Se. Under 40 cm⁻¹ the fit can be off by tens of cm⁻¹, and can hide a weak instability. A mode can be low because its atoms are heavy, so these shares needn't show which atom is held most loosely.", "A separate calculation of its harmonic spectrum, by frozen waves, found no imaginary mode at its own wavevectors."]}, "run_times": {"this_property": ["Drawing of randomly displaced supercells: 1 s on 4 vCPUs (AMD EPYC).", "Our DFT code, r²SCAN+rVV10 single point, 54 runs: from 9 s (32 atoms, 2×2×2 k-mesh) to 26 s (32 atoms, 24 k-points) on 16 vCPUs (AMD EPYC), summing to 13 min.", "Our DFT code, r²SCAN+rVV10 single point, 58 runs: from 10 s (16 atoms, 2×2×2 k-mesh) to 34 s (24 atoms, 12 k-points) on 4 vCPUs (AMD EPYC), summing to 22 min.", "Our DFT code, r²SCAN DFPT permittivity and Born charges with their ground state (4 atoms, 108 k-points, 864-point k-mesh for the field's response in a reduced basis, 1,176-point k-mesh for the sum of the electric susceptibility): 3.4 min on 4 vCPUs (AMD EPYC).", "phono3py and FourPhonon, phonon Boltzmann transport with three-phonon scattering and randomly sampled four-phonon processes, after a fit of force constants to given forces (4 atoms, 3,249 three-phonon q-points): 2.4 min on 16 vCPUs (AMD EPYC).", "Together these used 5.8 vCPU-hours."]}}